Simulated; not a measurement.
{"formula": "CdZnO2", "space_group": "Pna2_1", "property": "point defect", "of": {"defect": "Cd on Zn's site"}, "method": {"name": "r²SCAN supercell at one k-point, searched from several starting structures in PBEsol, corrected for its size, and set against HSE06's band edges", "program": "VASP 6.6.1, with our DFT code for the band edges and the permittivity, and pydefect 0.10.1 for the correction"}, "notes": ["Charges from +2 to −2 were calculated, in a supercell of 64 atoms whose images lie 10.6 Å apart. There, at one mean-value k-point, away from Γ, VASP relaxed 17 defect structures with PBEsol, and then, with r²SCAN, the best at each charge that the defect held. A relaxation stops, often at its first step in the second functional, once it is predicted to gain under 4 meV more in the first or 8 meV in the second, and that gain is counted. One that runs out of steps may have up to 50 meV left. The size correction (after Kumagai and Oba) uses a static permittivity of 10.1 to 11.1 by axis, from our DFT code's perturbation theory with r²SCAN. That functional gives this crystal a direct gap of only 0.48 eV, so the permittivity is a rough one, from a coarse k-mesh that avoids the points of high symmetry.", "O₂ is taken as no richer than at 1000 K and 1 bar, and all else is at 0 K.", "An electron that might trap itself beside it wasn't sought. Only the nearest neighbours are listed, so longer bonds may be left out.", "The remaining notes are on the crystal's structure and ground state.", "The gap of an oxide of Zn, Cd, In or tetravalent Sn in r²SCAN is often half the real one."], "caution": "Some of these results are doubtful; see the notes after them.", "values": {"host_band_gap_eV": 1.6, "stable_charges": [0], "transition_levels": [], "formation_energy_with_fermi_level_at_valence_band_top_eV": {"0": 0.43}, "formation_energy_with_fermi_level_in_mid_gap_eV": 0.43, "growth_for_these_energies": {"favours_the_defect": "most", "chemical_potentials_from_elements_at_0_K_eV": {"Cd": -1.41, "Zn": -2.17}, "in_equilibrium_with": ["the phases into which the crystal would decompose, in its place", "solid CdO from the Materials Project", "solid ZnO from the Materials Project"]}}, "structure": {"cell": {"a": 5.896, "b": 6.891, "c": 5.452}, "sites": [["Cd", "4a", 0.0898, 0.1229, 0], ["Zn", "4a", 0.0765, 0.6266, 0.0028], ["O", "4a", 0.0614, 0.6076, 0.3634], ["O", "4a", 0.1004, 0.1423, 0.4069]], "relaxed_in": "r²SCAN", "starting_structure": "a calculated one from the Alexandria database"}, "ground_state": {"method": "r²SCAN", "program": "our DFT code", "energy_above_hull_meV_per_atom": 41, "magnetic_order": "none"}, "notes_on_the_results": {"notes": ["Aligned by the mean electrostatic potential, HSE06's valence-band top lies 0.81 eV below r²SCAN's, and its conduction-band bottom 0.32 eV above r²SCAN's, whose gap is 0.47 eV with the supercell's settings. Unless it is said below, a deep level stays put while those edges move, so its depth changes by that edge's shift.", "The defect is neutral at every Fermi level, with no level in the gap.", "At a charge of 0, it has 4 O at 2.16 Å, where Zn had 4 O at 1.97 Å.", "These energies put the crystal 41 meV per atom above its competing phases of other formulas, so it is taken as level with them, which narrows the chemical potentials' range or fixes them.", "With the Fermi level at the valence-band top, the formation energy is 1.67 eV at a charge of +2. By these runs that charge is never stable, and in a larger cell the defect may not keep it.", "The remaining notes are on the crystal's structure and ground state.", "Learned potentials relaxed some other structures of this formula and put them higher, and DFT didn't calculate them, so one may still be lower."], "on_the_method": {"known_error": "This sort of defect wasn't checked systematically, but donors' levels deeper than 0.1 eV were 0.4 eV from measured ones on average, and anion vacancies' 0.6 eV; formation energies were 0.5 eV off for Schottky and Frenkel pairs, nearly all in halides, and a like calculation of neutral oxygen vacancies was 0.8 eV off."}}, "run_times": {"this_property": ["Our DFT code, r²SCAN single point (16 atoms, 48 k-points): 11 s on 4 vCPUs (AMD EPYC).", "Our DFT code, HSE06 single point (16 atoms, 90 k-points): 1.8 min on 16 vCPUs (AMD EPYC).", "Our DFT code, r²SCAN single point with band energies (16 atoms, 108 k-points, bands at 4 k-points): 20 s on 4 vCPUs (AMD EPYC).", "Our DFT code, r²SCAN DFPT permittivity and Born charges with their ground state (16 atoms, 32 k-points): 2.6 min on 16 vCPUs (AMD EPYC).", "Our DFT code, r²SCAN DFPT Γ-point phonons with their ground state (16 atoms, 32 k-points): 14 min on 16 vCPUs (AMD EPYC).", "pydefect, finite-size charge corrections, 14 runs: 2 s each on 4 vCPUs, summing to 28 s.", "Its runs, timed or not, include those on the perfect crystal, and any on an element, but not those behind its hull of competing phases."]}}